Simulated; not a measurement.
{"about": "The threshold displacement energy is the least kinetic energy that one atom of a crystal has to be given for a defect to be left behind. It decides which ions and electrons damage the crystal in plasma etching, ion implantation and electron microscopy, and it depends strongly on the direction of the kick.", "case": "Si, bonded to 4 Si, in Si (diamond structure), kicked in one direction (random direction 18, along [−1 0.03 0.54], 40° from pointing at a bonded neighbour)", "series": ["Displacing Si, bonded to 4 Si, in Si (diamond structure), as the kick's direction (indexed in cubic axes) changes", "Displacing an atom A, bonded to 4 A, in crystals A of the diamond structure, with the kick's direction fixed (random direction 18, along [−1 0.03 0.54], 40° from pointing at a bonded neighbour), as the crystal changes"], "method": "Born–Oppenheimer molecular dynamics in r²SCAN, in VASP (plane waves to 300 eV, the PAW files Si, one mean-value k-point, no spin, and Gaussian smearing of 0.1 eV), in a cell of 144 atoms at the lattice constants of r²SCAN. One atom of the relaxed crystal is given the kick, and our own velocity Verlet integrator moves the atoms on VASP's forces. Friction on the half of the atoms that lie farthest from the kick stands in for the rest of the crystal. A trajectory ends once every atom is back on a site of its own element, though not necessarily its first one, or once the damage has stopped changing. In this crystal the damage was watched for twice as long as in others, and wasn't relaxed, so it's read from the last, warm frame. Its thresholds may therefore be too low. In a test with a classical potential, 2 of the 18 vacancies that this rule found healed when they were relaxed, and one became a bond defect. In this crystal's own trajectories, some damage healed only after 0.6 to 1.2 ps, but all 16 of the thresholds' pairs that were followed to about 3 ps lasted. The kick is raised in strides of 20%, or more while no atom gets far, and the first stride that leaves damage is halved. Where an atom first went over 1.8 bonds and came back, at under two thirds of the threshold, the kicks 9.5% on either side are tried too.", "limits": "The nuclei are classical and start at rest, with no thermal or zero-point motion, which would blur the threshold. The electrons stay in their lowest state without spin, so excited states and doping play no part. The cell as a whole is neutral, though a vacancy and an interstitial in it can take opposite charges. Damage counts as lasting if it's still there at the end, however small the barrier to its healing, so much of it may not survive at room temperature. A stronger kick doesn't always leave more damage, and a narrow window of damage can be missed between the kicks that were tried, or below them.", "tests_of_the_method": "The cell's size, the friction and the rules for ending a trajectory were tested without DFT, on 180 thresholds in eight classical models of Si, diamond, SiC, GaN, CdTe, quartz and MgO, against longer runs in cells of about 4,000 atoms with no friction, and with the damage relaxed in both. Of the thresholds for any damage, 60% were the same and 86% within 20%, but 8% differed by over a factor of 1.5, and those for a vacancy and an interstitial did about as well. In the same models a search in steps of 9.5% found a lower window of damage in a tenth of the cases, a median 30% lower. The PAW files' errors at short range are from two free atoms' energy in r²SCAN, in VASP at 400 eV, less that with all electrons, in PySCF. Of 24 relaxed vacancy–interstitial pairs that were drawn at random (in Al2O3, AlN, GaAs, Ge, MgO, Si3N4, SiC, SiGe, SiO2), and run for 0.5 ps at about 250 K, 24 lasted. ", "lab_check": "In tetrahedral semiconductors this method passed its check against measurements. It sets r²SCAN's least threshold for a vacancy and an interstitial, over 10 to 16 directions, against one study's least threshold for each atom, as measured by irradiation with electrons: Si in Si, 10.4 against 12.9 eV (−19%, Loferski and Rappaport, Phys. Rev. 111, 432 (1958)); Ge in Ge, 9.52 against 14.5 eV (−34%, Loferski and Rappaport, Phys. Rev. 111, 432 (1958)); C in diamond, 31.1 against 35 eV (−11%, Phys. Rev. B 14, 3690 (1976)); C in SiC (3C), 18 against 21 eV (−14%, Limoge, C. R. Physique 9, 370 (2008)); As in GaAs, 10.4 against 10 eV (+4%, Barry et al., IEEE Trans. Nucl. Sci. 37, 1726 (1990)); P in InP, 10.4 against 8 eV (+30%, Massarani and Bourgoin, Phys. Rev. B 34, 2470 (1986)); Ga in GaN, 23.7 against 19 eV (+25%, IEEE Trans. Nucl. Sci. (2002)). The median error is 19%, against a pass mark of 25%. Of the 13 pairs whose measured values differ by a factor of 1.5 or more, 11 are in the right order, against a mark of 80%, and the error in their log ratios is 32% of those ratios' size, against a mark of 50%. Our rule for an empty site was changed after InP's first results had been seen. That is 7 of the 14 atoms that were planned, and the rest were left out for their cost and their little use in chips. Indium in InP wasn't among them, as its two measurements disagree (3 to 4 eV, and 6.7), but our 10.4 eV is at least 55% over both, and with 6.7 the pairs' order would just miss its mark. Our damage may be among any element and has to last only a picosecond or less, whereas a measurement is put down to one element, and sees only defects that last far longer.", "crystal_in_r²SCAN": {"name": "Si (diamond structure)", "axes_in_which_directions_are_indexed_Å": {"a": [5.44, 0.0, 0.0], "b": [0.0, 5.44, 0.0], "c": [0.0, 0.0, 5.44]}, "volume_per_atom_Å³": 20.12, "masses_Da": {"Si": 28.08}, "shortest_distance_between_the_supercell's_images_Å": 15.9, "the_struck_atom's_bonds_Å": {"Si": [2.36, 2.36, 2.36, 2.36]}, "the_struck_atom's_Bader_charge": 0.0, "mean_Bader_charges": {"Si": 0.0}}, "direction": {"name": "random direction 18, along [−1 0.03 0.54], 40° from pointing at a bonded neighbour", "unit_vector": [-0.881, 0.025, 0.473], "atoms_near_its_line": [{"element": "Si", "ahead_Å": 0.59, "aside_Å": 2.28}, {"element": "Si", "ahead_Å": 1.81, "aside_Å": 1.51}, {"element": "Si", "ahead_Å": 3.68, "aside_Å": 1.11}, {"element": "Si", "ahead_Å": 4.27, "aside_Å": 1.45}]}, "threshold_displacement_energy_in_r²SCAN": {"for_any_lasting_damage": {"eV": 23.7, "between_eV": [22.6, 24.8]}, "for_a_vacancy_and_an_interstitial": {"eV": 34.2, "between_eV": [32.6, 35.7]}, "about": "Each is the middle of the two kicks that it lies between. The second needs an empty site: one that is left over when as many sites as possible are each given an atom of their own, within 0.8 of their shortest bond, or 0.65 for an atom of another element that has a nearer site. Since this crystal's frames are warm, the atom that started on a site also fills it from within a whole bond, if it's on no other site. The second is usually sought up to three times the first, or 153 eV. The first also counts switched bonds and swapped atoms. Either counts damage among any of the crystal's elements, and not only the struck one."}, "kicks_tried_in_r²SCAN": [{"kick_eV": 6.91, "outcome": "no damage: the crystal healed", "farthest_move_of_the_struck_atom_Å": 1.68, "most_kinetic_energy_of_another_atom_eV": 2.9, "fs": 229, "steps": 64, "drift_in_energy_as_percent_of_the_kick": 0.0}, {"kick_eV": 8.29, "outcome": "no damage: the crystal healed", "farthest_move_of_the_struck_atom_Å": 2.06, "most_kinetic_energy_of_another_atom_eV": 2.4, "fs": 263, "steps": 75, "drift_in_energy_as_percent_of_the_kick": 0.1}, {"kick_eV": 9.95, "outcome": "no damage: the crystal healed", "farthest_move_of_the_struck_atom_Å": 2.44, "most_kinetic_energy_of_another_atom_eV": 2.1, "fs": 289, "steps": 85, "drift_in_energy_as_percent_of_the_kick": 0.0}, {"kick_eV": 11.9, "outcome": "no damage: the crystal healed", "farthest_move_of_the_struck_atom_Å": 2.66, "most_kinetic_energy_of_another_atom_eV": 2.4, "fs": 404, "steps": 118, "drift_in_energy_as_percent_of_the_kick": -0.4}, {"kick_eV": 14.3, "outcome": "no damage: the crystal healed", "farthest_move_of_the_struck_atom_Å": 2.82, "most_kinetic_energy_of_another_atom_eV": 2.5, "fs": 343, "steps": 105, "drift_in_energy_as_percent_of_the_kick": 0.1}, {"kick_eV": 17.2, "outcome": "no damage: the crystal healed", "farthest_move_of_the_struck_atom_Å": 2.94, "most_kinetic_energy_of_another_atom_eV": 3.5, "fs": 341, "steps": 116, "drift_in_energy_as_percent_of_the_kick": -0.4}, {"kick_eV": 20.6, "outcome": "no damage: the crystal healed", "farthest_move_of_the_struck_atom_Å": 3.04, "most_kinetic_energy_of_another_atom_eV": 4.9, "fs": 313, "steps": 103, "drift_in_energy_as_percent_of_the_kick": -0.4}, {"kick_eV": 22.6, "outcome": "no damage: the crystal healed", "farthest_move_of_the_struck_atom_Å": 3.09, "most_kinetic_energy_of_another_atom_eV": 6.2, "fs": 357, "steps": 122, "drift_in_energy_as_percent_of_the_kick": -0.4}, {"kick_eV": 24.8, "outcome": "damage with no empty site (atoms between sites or sharing one: 2 Si)", "farthest_move_of_the_struck_atom_Å": 3.13, "most_kinetic_energy_of_another_atom_eV": 7.9, "fs": 694, "steps": 191, "drift_in_energy_as_percent_of_the_kick": -0.4}, {"kick_eV": 29.7, "outcome": "no damage: the crystal healed, after 2 Si atoms had changed places", "farthest_move_of_the_struck_atom_Å": 3.77, "most_kinetic_energy_of_another_atom_eV": 11.6, "fs": 358, "steps": 132, "drift_in_energy_as_percent_of_the_kick": -0.5}, {"kick_eV": 32.6, "outcome": "damage with no empty site (atoms between sites or sharing one: 2 Si)", "farthest_move_of_the_struck_atom_Å": 3.81, "most_kinetic_energy_of_another_atom_eV": 13.9, "fs": 868, "steps": 235, "drift_in_energy_as_percent_of_the_kick": -0.6}, {"kick_eV": 35.7, "outcome": "damage (empty sites: 1 Si; atoms between sites or sharing one: 1 Si)", "farthest_move_of_the_struck_atom_Å": 4.9, "most_kinetic_energy_of_another_atom_eV": 16.3, "fs": 754, "steps": 217, "drift_in_energy_as_percent_of_the_kick": -0.5}], "course_of_the_weakest_damaging_kick_in_r²SCAN": {"kick_eV": 24.8, "columns": ["fs", "the struck atom's distance from its site, Å", "its kinetic energy, eV", "the cell's potential energy, eV"], "rows": [[3.47, 0.45, 23.42, 1.37], [5.26, 0.67, 21.74, 2.99], [8.09, 1.0, 18.6, 5.7], [11.15, 1.33, 16.41, 6.64], [16.53, 1.88, 15.26, 6.2], [24.68, 2.62, 10.48, 10.87], [36.75, 3.13, 0.71, 12.07], [55.16, 3.11, 0.15, 14.18], [83.64, 3.03, 0.04, 20.06]], "highest_potential_energy": {"eV": 20.45, "as_percent_of_the_kick": 82, "fs": 96.3, "the_struck_atom's_distance_from_its_site_Å": 2.98}, "most_kinetic_energy_of_another_atom": {"element": "Si", "eV": 7.9, "fs": 38.3}, "closest_approaches_Å": {"Si–Si": 1.67}, "error_of_the_PAW_files_for_two_free_atoms_that_close_as_percent_of_the_kick": {"Si–Si": -0.3}}, "what_it_leaves_in_r²SCAN": {"kick_eV": 24.8, "the_struck_atom_ends": "between sites, 1.3 Å from its start", "empty_sites": [], "atoms_out_of_place": 2, "those_atoms": [{"atom": "the struck Si (number 0)", "moved_Å": 1.35, "nearest_site": "Si", "from_that_site_Å": 1.35, "neighbours_Å": [["Si", 2.18], ["Si", 2.31], ["Si", 2.33], ["Si", 2.53]]}, {"atom": "another Si (number 51)", "moved_Å": 1.22, "nearest_site": "Si", "from_that_site_Å": 1.22, "neighbours_Å": [["Si", 2.18], ["Si", 2.34], ["Si", 2.42], ["Si", 2.48]]}], "atoms_that_took_a_like_atom's_site": 0}, "what_the_weakest_kick_that_empties_a_site_leaves_in_r²SCAN": {"kick_eV": 35.7, "the_struck_atom_ends": "on another site of its own element, 4.3 Å from its start", "empty_sites": [{"element": "Si", "from_the_struck_atom's_site_Å": 2.36}], "atoms_out_of_place": 1, "those_atoms": [{"atom": "another Si (number 41)", "moved_Å": 2.64, "nearest_site": "Si", "from_that_site_Å": 2.18, "from_the_nearest_empty_site_or_its_periodic_image_Å": 6.06, "neighbours_Å": [["Si", 2.35], ["Si", 2.48], ["Si", 2.53], ["Si", 2.58], ["Si", 2.6], ["Si", 2.75]]}], "atoms_that_took_a_like_atom's_site": 2}, "energies_by_method": {"about": "Single points in VASP, without spin, on the r²SCAN structures from the kick of 24.8 eV, each less the perfect cell's energy in the same method. They show how far the methods agree on the energies behind the threshold, and aren't thresholds themselves.", "potential_energy_of_its_highest_frame": {"r²SCAN": {"eV": 20.45}, "PBEsol": {"eV": 17.31, "percent_over_r²SCAN": -15.4}, "RPBE": {"eV": 18.47, "percent_over_r²SCAN": -9.7}, "HSE06": {"eV": 20.89, "percent_over_r²SCAN": 2.1}, "with_other_settings": {"r²SCAN on four k-points": {"eV": 20.22, "percent_over_r²SCAN": -1.1}}, "the_methods_agree_on_its_sign": true}}, "projectiles_from_r²SCAN's_threshold_for_any_damage": {"about": "The least energy with which each could hand a free atom of this element 23.7 eV, in one head-on collision. These aren't a real ion's thresholds: it loses energy on its way in and pushes on several atoms at once, but in a compound can hand on more by way of another element's atom.", "ions_eV": {"H": 177.0, "He": 54.3, "B": 29.5, "F": 24.6, "Ar": 24.4, "As": 29.9, "Xe": 40.8}, "electron_keV": 245.0}, "structures": {"about": "Lengths are in Å, positions are Cartesian, and atoms are counted from 0.", "primitive_cell": {"symbols": ["Si", "Si"], "cell": [[0.0, 2.72, 2.72], [2.72, 0.0, 2.72], [2.72, 2.72, 0.0]], "positions": [[4.0801, 4.0801, 4.0801], [0.0, 0.0, 0.0]]}, "struck_atom_of_the_primitive_cell": 0, "supercell_in_primitive_vectors": [[-5, 2, 2], [-2, 5, -1], [-1, -2, -2]], "struck_atom_of_the_supercell": {"number": 0, "starts_at": [12.24, -17.68, -4.08]}, "supercell_after_the_kick_of_24.8_eV": {"symbols": ["Si", "Si", "Si", "Si", "Si", "Si", "Si", "Si", "Si", "Si", "Si", "Si", "Si", "Si", "Si", "Si", "Si", "Si", "Si", "Si", "Si", "Si", "Si", "Si", "Si", "Si", "Si", "Si", "Si", "Si", "Si", "Si", "Si", "Si", "Si", "Si", "Si", "Si", "Si", "Si", "Si", "Si", "Si", "Si", "Si", "Si", "Si", "Si", "Si", "Si", "Si", "Si", "Si", "Si", "Si", "Si", "Si", "Si", "Si", "Si", "Si", "Si", "Si", "Si", "Si", "Si", "Si", "Si", "Si", "Si", "Si", "Si", "Si", "Si", "Si", "Si", "Si", "Si", "Si", "Si", "Si", "Si", "Si", "Si", "Si", "Si", "Si", "Si", "Si", "Si", "Si", "Si", "Si", "Si", "Si", "Si", "Si", "Si", "Si", "Si", "Si", "Si", "Si", "Si", "Si", "Si", "Si", "Si", "Si", "Si", "Si", "Si", "Si", "Si", "Si", "Si", "Si", "Si", "Si", "Si", "Si", "Si", "Si", "Si", "Si", "Si", "Si", "Si", "Si", "Si", "Si", "Si", "Si", "Si", "Si", "Si", "Si", "Si", "Si", "Si", "Si", "Si", "Si", "Si"], "cell": [[10.8802, -8.1601, -8.1601], [10.8802, -8.1601, 8.1601], [-10.8802, -8.1601, -8.1601]], "positions": [[11.35, -17.3, -3.14], [8.15, -21.68, -8.18], [17.62, -14.92, -1.34], [13.28, -19.44, -5.27], [6.75, -12.22, -9.55], [2.75, -16.4, -13.64], [9.49, -12.22, -6.82], [5.56, -16.4, -10.83], [9.61, -14.72, -4.1], [5.45, -18.94, -8.2], [12.26, -12.18, -4.09], [8.3, -16.34, -8.1], [12.44, -14.83, -1.24], [8.25, -19.1, -5.52], [14.89, -12.17, -1.41], [10.93, -16.4, -5.22], [17.8, -9.54, -1.32], [13.64, -13.58, -5.36], [17.66, -12.16, 1.37], [13.61, -16.32, -2.57], [20.6, -9.61, 1.45], [16.23, -13.6, -2.7], [4.14, -9.54, -9.39], [-0.13, -13.77, -13.8], [6.81, -9.56, -6.79], [2.75, -13.83, -10.82], [9.39, -6.99, -6.97], [5.39, -10.85, -10.9], [6.74, -12.23, -4.06], [2.81, -16.41, -8.09], [9.5, -9.53, -4.07], [5.51, -13.62, -8.11], [12.22, -6.86, -4.03], [8.16, -10.92, -8.23], [9.49, -12.23, -1.34], [5.45, -16.28, -5.47], [12.27, -9.52, -1.33], [8.19, -13.51, -5.36], [15.05, -6.91, -1.3], [10.92, -10.89, -5.45], [12.27, -12.1, 1.34], [8.26, -16.18, -2.84], [14.98, -9.59, 1.44], [10.95, -13.59, -2.67], [17.8, -6.82, 1.42], [13.56, -10.87, -2.78], [17.82, -9.55, 4.06], [13.66, -13.43, 0.09], [1.4, -9.47, -6.81], [-2.62, -13.62, -11.02], [4.03, -6.74, -6.82], [0.77, -11.25, -11.75], [4.07, -9.53, -4.12], [0.04, -13.71, -8.23], [6.79, -6.8, -4.08], [2.67, -10.92, -8.21], [9.59, -4.24, -4.34], [5.4, -8.11, -8.11], [6.71, -9.54, -1.3], [2.73, -13.59, -5.41], [9.44, -6.78, -1.35], [5.41, -10.94, -5.48], [12.24, -4.2, -1.52], [8.12, -8.18, -5.42], [6.73, -12.21, 1.36], [2.79, -16.34, -2.81], [9.48, -9.45, 1.4], [5.51, -13.63, -2.69], [12.31, -6.82, 1.33], [8.13, -10.92, -2.69], [14.95, -4.12, 1.36], [10.8, -8.21, -2.63], [12.22, -9.49, 4.12], [8.05, -13.55, -0.09], [15.04, -6.73, 4.11], [10.84, -10.87, 0.0], [17.84, -6.94, 6.66], [13.56, -10.83, 2.8], [-1.39, -6.54, -6.7], [-5.47, -10.87, -10.88], [1.27, -6.85, -4.1], [-2.47, -10.82, -8.43], [3.93, -4.12, -4.05], [0.09, -7.95, -8.02], [1.37, -9.43, -1.38], [-2.71, -13.62, -5.49], [4.06, -6.81, -1.26], [0.05, -10.87, -5.49], [6.91, -4.09, -1.52], [2.69, -8.12, -5.48], [9.82, -1.13, -1.4], [5.42, -5.35, -5.33], [3.79, -9.66, 1.54], [0.01, -13.6, -2.75], [6.67, -6.77, 1.4], [2.7, -10.86, -2.71], [9.61, -4.19, 1.24], [5.41, -8.15, -2.68], [6.78, -9.47, 4.04], [2.88, -13.78, -0.14], [9.52, -6.79, 4.08], [5.3, -10.87, 0.1], [12.23, -4.06, 4.11], [8.07, -8.08, 0.02], [12.26, -6.85, 6.68], [8.12, -10.87, 2.72], [14.99, -4.06, 6.76], [10.91, -8.13, 2.74], [-1.44, -4.07, -4.02], [-5.38, -8.14, -8.25], [-1.35, -6.76, -1.36], [-5.33, -10.81, -5.53], [1.35, -4.13, -1.34], [-2.63, -8.15, -5.49], [4.12, -1.35, -1.27], [0.07, -5.27, -5.38], [1.33, -6.78, 1.45], [-2.73, -10.88, -2.74], [4.12, -4.0, 1.34], [-0.07, -8.18, -2.73], [6.93, -1.35, 1.29], [2.65, -5.56, -2.68], [4.08, -6.75, 4.08], [0.14, -10.96, -0.05], [6.8, -4.09, 4.04], [2.67, -8.16, 0.06], [9.5, -1.37, 4.06], [5.53, -5.34, -0.09], [9.51, -4.09, 6.7], [5.27, -8.26, 2.73], [12.31, -4.35, 9.29], [8.11, -8.14, 5.44], [-1.39, -1.39, -1.41], [-5.42, -5.53, -5.43], [1.35, -1.37, 1.3], [-2.79, -5.48, -2.69], [4.16, 1.26, 1.33], [-0.01, -2.75, -2.71], [4.17, -1.4, 4.05], [0.01, -5.43, 0.08], [6.86, 1.25, 4.05], [2.69, -2.72, -0.03], [4.07, 3.89, 4.17], [0.0, -0.04, -0.11]]}}, "notes_on_the_results": {"doubts": ["The damage at 24.8 eV lies in a narrow window, since the next stronger kick that was tried, 29.7 eV, left none."]}, "run_times": ["r²SCAN relaxation of the crystal's own cell in VASP (2 atoms): 25 s on 16 vCPUs (AMD EPYC).", "r²SCAN relaxation in VASP (144 atoms): 186 s on 32 vCPUs (AMD EPYC).", "a leg of a r²SCAN trajectory in VASP, 16 runs (144 atoms): 168 to 3,651 s each on 32 vCPUs (AMD EPYC, Intel Xeon).", "single points in VASP (r²SCAN, PBEsol, RPBE), 2 runs (144 atoms): 96 to 143 s each on 32 vCPUs (Intel Xeon).", "single point in VASP (r²SCAN), 2 runs (144 atoms): 184 to 261 s each on 32 vCPUs (AMD EPYC, Intel Xeon).", "single points in VASP (r²SCAN, HSE06), 2 runs (144 atoms): 1,093 to 1,165 s each on 32 vCPUs (AMD EPYC).", "r²SCAN single point in VASP, with Bader's charges by critic2 (144 atoms): 74 s on 32 vCPUs (AMD EPYC)."]}